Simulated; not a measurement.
{"formula": "Ca2LaRh9", "space_group": "R-3m", "property": "relaxed structure and formation energy", "method": {"name": "r²SCAN", "program": "our DFT code", "known_error": "On alloys and other crystals with few anions or none in our tests, it missed measured formation enthalpies by 0.05 eV per atom and volumes by 1.5% on average. Its competing phases and elements may have used any of our builds. Put on one zero, their energies agreed within 0.13 meV per atom in nine of ten, but about one magnetic run in fifty ended in another state."}, "notes": ["A learned potential took the relaxation's first steps, and DFT finished it. No distortion of lower symmetry was looked for, except any that an order of spins or orbitals brings, so the crystal may be unstable against one.", "The hull is built from a list of measured and predicted phases of these elements, in the same method. Most of those were relaxed by a learned potential and then loosely by DFT, which in a few left the potential's cell as it was.", "In our tests the cohesive energies of 22 transition metals missed by 0.4 eV per atom on average, and a compound carries its elements' errors in proportion.", "The states at the Fermi level are averaged over about 0.1 eV.", "A label such as Rh1 counts that element's sites, in the structure's order.", "The formation energy is relative to fcc Ca, double hcp La and fcc Rh.", "Our list of phases has no other structure of this formula, so none was compared."], "structure": {"cell": {"a": 5.28, "c": 26.071}, "sites": [["Ca", "6c", 0, 0, 0.1411], ["La", "3a", 0, 0, 0], ["Rh", "3b", 0, 0, 0.5], ["Rh", "6c", 0, 0, 0.3324], ["Rh", "18h", 0.1654, 0.8346, 0.4153]], "relaxed_in": "r²SCAN", "before_relaxation": {"source": "a calculated one from the Alexandria database", "space_group": "R-3m", "cell": {"a": 5.325, "c": 26.303}, "sites": [["Ca", "6c", 0, 0, 0.141], ["La", "3a", 0, 0, 0], ["Rh", "3b", 0, 0, 0.5], ["Rh", "6c", 0, 0, 0.333], ["Rh", "18h", 0.1661, 0.8339, 0.4155]]}}, "values": {"formation_energy_eV_per_atom": -0.391, "energy_above_hull_meV_per_atom": 17, "cohesive_energy_eV_per_atom": 5.15, "band_gap_eV": 0.0, "states_at_fermi_level_per_eV_per_atom": 0.94, "unenhanced_sommerfeld_coefficient_mJ_per_K2_per_mol_of_atoms": 2.22, "density_g_per_cm3": 9.07, "volume_Å3_per_atom": 17.48, "magnetic_order": "none", "dimensions_of_bonding": 3, "is_polar": false, "nearest_neighbours_Å": {"Rh–Rh": 2.61, "La–Rh": 3.05, "Ca–Rh": 3.06}, "neighbours": {"Ca": "12 Rh (6 at 3.06, 3 at 3.12 and 3 at 3.26 Å), 3 Ca at 3.33 Å and 1 La at 3.68 Å", "La": "18 Rh (6 at 3.05 and 12 at 3.40 Å) and 2 Ca at 3.68 Å", "Rh1": "6 Rh at 2.68 Å and 6 Ca at 3.12 Å [icosahedron]", "Rh2": "9 Rh (3 at 2.61, 3 at 2.64 and 3 at 3.05 Å) and 3 La at 3.05 Å", "Rh3": "7 Rh at 2.61 to 2.68 Å, 3 Ca (2 at 3.06 and 1 at 3.26 Å) and 2 La at 3.40 Å [icosahedron]"}, "lowest_mixture_of_other_formulas": [{"formula": "CaRh2", "space_group": "P6_3/mmc", "share_of_atoms": 0.5, "formation_energy_eV_per_atom": -0.448, "structure_is_by_analogy": true}, {"formula": "LaRh3", "space_group": "P6_3/mmc", "share_of_atoms": 0.333, "formation_energy_eV_per_atom": -0.553, "structure_is_from": "the Materials Project"}, {"formula": "Rh", "share_of_atoms": 0.167}], "energy_above_that_mixture_meV_per_atom": 17}, "repeats": [{"of": "relaxation and ground state", "report": ["VASP relaxed Ca₂LaRh₉ again in r²SCAN, from our DFT code's structure but with its own starting spins, with VASP's own PAW files and energies of the elements. Our DFT code's values are in brackets.", "It has space group R-3m, with a = 5.281 Å (5.280 Å), c = 26.060 Å (26.071 Å), and no atom shifted by more than 0.003 Å within the cell.", "Formation energy: −0.394 eV per atom (−0.391).", "Volume: 17.49 Å³ per atom (17.48).", "Gap: 0.00 eV (0.00)."], "run_times": {"this_calculation": ["The learned potential PET-OMat, finite-difference Hessian to precondition DFT's relaxation, 3 runs (12 atoms): 6 to 8 s each on 4 vCPUs (AMD EPYC), summing to 21 s."]}}], "notes_on_the_results": {"notes": ["The relaxed crystal is itself among the listed phases, one from Alexandria.", "No lower state came from starting with parallel or opposed spins."]}, "run_times": {"relaxation_and_ground_state": ["The learned potential PET-MAD, first guess at the structure, which DFT may not use (12 atoms): 15 s on 4 vCPUs (AMD EPYC).", "Our DFT code, r²SCAN single point, 10 runs (12 atoms): from 12 s to 31 s (both of those: 196 k-points, spin-polarised, light settings) on 4 vCPUs (AMD EPYC), summing to 3.5 min.", "Our DFT code, r²SCAN single point, 2 runs (12 atoms, 196 k-points, spin-polarised, light settings): 29 s each on 16 vCPUs (AMD EPYC).", "Our DFT code, r²SCAN relaxation (12 atoms, 196 k-points, 6 steps): 11 s on 16 vCPUs (AMD EPYC).", "Our DFT code, r²SCAN single point with band energies (12 atoms, 256 k-points, bands at 150 k-points): 13 s on 16 vCPUs (AMD EPYC).", "Together these used 37 vCPU-minutes."]}}